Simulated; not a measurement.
{"molecule": "SbOF2", "what": "The cross section and rate for the ionisation of difluorooxoantimony by electrons, with its polarisability, in the gas", "formula": "F2OSb", "about": "Each species is calculated as one molecule in vacuum, in its lowest form found. Molecules are chosen to fill series, and some have never been made.", "series": ["The ions of MOF2, in the gas", "The ions of Sb(O)X2, in the gas", "The ions of SbOFₙ, in the gas"], "method": {"structure": "The lowest form found of the neutral, a doublet, from starts that the learned potential OrbMol-v2 proposed. It was relaxed in ωB97X-D3(BJ), in PySCF.", "cross_section": "The binary-encounter-Bethe (BEB) model of Kim and Rudd (Phys. Rev. A 50, 3954), a formula with no fitted constant, on the binding and kinetic energies of Hartree–Fock orbitals from PySCF 2.15.1. Those are in def2-TZVP. The level with the largest share (99%) of the orbital that ωB97X-D3(BJ)'s ion lacks is moved to ωB97M-V's vertical ionisation energy, as is any that lies above that, and the others keep Hartree–Fock's energies, which are often too deep. The rates depend strongly on those levels, so they're rougher than the peak. It's the total over all the ions that a collision gives, but leaves out excitation followed by autoionisation. Orbitals of like energies are listed together. Atoms beyond Ne have that basis uncontracted, and SBKJC core potentials, after Huo and Kim (Chem. Phys. Lett. 319, 576). Ionisation from those cores is left out.", "on_G₀W₀'s_levels": "The same sum, on ωB97X-D3(BJ)'s orbitals in that basis, with their binding energies from PySCF's G₀W₀ (density-fitted, by analytic continuation), and with no level moved. Each estimates a band of the photoelectron spectrum, without spin–orbit coupling, though beyond about 20 eV a real band often breaks up into satellites. Levels that DFT puts deeper than 40 eV only keep DFT's energies, and are marked so. A level's make-up is Löwdin's, in the free atoms' orbitals. Each spin has levels of its own, which only roughly stand for the ion's multiplets.", "dipole_and_polarisability": "ωB97M-V without its VV10 term, in PySCF, with all electrons in x2c-TZVPPall and diffuse functions. The polarisability is the electronic part alone, from the dipole in small static fields."}, "checks_against_measurements": ["On 13 measured peak cross sections of main-group molecules (etchants, CO2 and halides of Si, Ga, Ge and Sn), BEB on Hartree–Fock's levels is off by a mean of 1.54 Å² (20.6%), and it misses the limits that were set beforehand (20% in values, 50% in their differences, and 85% of those with the right sign). Its mean signed error is -9.8%, and its largest is 3.71 Å². Its differences between related molecules are 38% off, and 10 of the 11 that are clearly not zero have the right sign. On those 13, BEB on G₀W₀'s levels is off by 22.7%, and misses the limits too. On 7 more (alcohols, oxides of nitrogen and C2H2), which are too few to judge, the two are off by 12.5% and 20.6%, or 16.1% and 19.5% with a rough value for SiMe4.", "The rates, and the cross sections away from the peak, aren't checked.", "On 240 measured photoelectron bands up to 20 eV, of 50 small closed-shell molecules with no metal (matched in order), G₀W₀ is off by a mean of 0.24 eV (1.6%) and at most 1.0 eV, which passes the limit of 3% that was set beforehand. On 58 measured first bands of closed shells, many with heavy atoms, G₀W₀ is off by a mean of 0.15 eV (1.3%) and at most 0.5 eV, which passes the limit of 3% that was set beforehand. Radicals' aren't checked.", "On 16 measured polarisabilities (of hydrides, halides, three metallocenes and OsO4), ωB97M-V is off by a mean of 0.31 Å³ (3.6%), which passes the limit of 6% that was set beforehand, as do its trends. It had no case like this one, so this counts as unchecked."], "vertical_ionisation_energy_eV": {"ωB97M-V": 11.63, "PBE0-D3(BJ)": 11.51, "r²SCAN-D4": 11.39, "B2GP-PLYP-D3(BJ)": 11.71, "CCSD(T)": 11.67}, "Hartree–Fock_orbitals_[binding_eV,kinetic_eV,electrons]": [[12.4, 35.2, 2], [14.2, 60.9, 1, "moved to the ionisation energy"], [15.5, 65.5, 1], [15.9, 62.1, 1], [16.5, 71.1, 1], [17.0, 85.8, 2], [17.5, 82.3, 2], [18.0, 75.3, 4], [18.5, 74.3, 2], [18.6, 64.1, 1], [21.7, 52.3, 2], [32.8, 72.9, 1], [37.3, 79.9, 1], [42.5, 103.1, 4], [561.3, 794.7, 2], [715.2, 1013.4, 4]], "BEB_cross_section_Å²": {"12 eV": 0.0108, "15 eV": 0.304, "20 eV": 1.18, "30 eV": 3.21, "50 eV": 5.28, "70 eV": 6.08, "100 eV": 6.36, "200 eV": 5.61, "500 eV": 3.59, "1000 eV": 2.26}, "its_peak": {"eV": 100, "Å²": 6.36}, "BEB_rate_coefficient_for_Maxwellian_electrons_m³_per_s": {"kT = 2 eV": {"value": 4.2e-17, "with_the_methods'_highest_and_lowest_ionisation_energies": [4.2e-17, 4.5e-17]}, "kT = 3 eV": {"value": 4.9e-16, "with_the_methods'_highest_and_lowest_ionisation_energies": [4.9e-16, 5.1e-16]}, "kT = 5 eV": {"value": 4.5e-15, "with_the_methods'_highest_and_lowest_ionisation_energies": [4.4e-15, 4.5e-15]}, "kT = 10 eV": {"value": 3.1e-14, "with_the_methods'_highest_and_lowest_ionisation_energies": [3.1e-14, 3.1e-14]}}, "on_G₀W₀'s_levels": {"G₀W₀_levels_[binding_eV,kinetic_eV,electrons,make-up]": [[12.0, 46.1, 1, "32% O 2p, 24% Sb 5p"], [12.1, 46.6, 1, "30% Sb 5s, 24% F 2p"], [12.5, 63.2, 1, "90% O 2p"], [13.3, 66.7, 1, "88% O 2p"], [14.4, 70.6, 1, "55% F 2p, 32% O 2p"], [14.4, 75.3, 1, "54% O 2p, 43% F 2p"], [14.8, 87.1, 2, "98% F 2p"], [15.2, 80.3, 3, "84% F 2p"], [15.9, 70.1, 3, "75% F 2p"], [16.2, 62.8, 1, "44% F 2p, 39% O 2p"], [16.5, 74.4, 2, "84% F 2p"], [19.5, 48.5, 1, "41% F 2p, 38% Sb 5s"], [19.7, 47.2, 1, "40% Sb 5s, 39% F 2p"], [29.1, 74.6, 1, "83% O 2s"], [31.2, 79.2, 1, "86% O 2s"], [36.5, 103.1, 4, "90% F 2s"], [524.8, 794.0, 2, "100% O 1s", "DFT's"], [673.5, 1012.9, 4, "100% F 1s", "DFT's"]], "BEB_cross_section_Å²": {"12 eV": 0.000356, "15 eV": 0.321, "20 eV": 1.67, "30 eV": 3.99, "50 eV": 6.3, "70 eV": 7.14, "100 eV": 7.39, "200 eV": 6.44, "500 eV": 4.09, "1000 eV": 2.56}, "its_peak": {"eV": 97, "Å²": 7.39}, "BEB_rate_coefficient_for_Maxwellian_electrons_m³_per_s": {"kT = 2 eV": 5.2e-17, "kT = 3 eV": 6.4e-16, "kT = 5 eV": 5.8e-15, "kT = 10 eV": 3.8e-14}, "agreement": "Its first level, at 11.99 eV, is 3% above ωB97M-V's vertical ionisation energy. Its peak is 16% above that on Hartree–Fock's levels, and its rate at kT = 3 eV is 29% above theirs."}, "in_ωB97M-V": {"dipole_moment_D": 3.46, "mean_polarisability_Å³": 6.15}, "atoms_in_ωB97X-D3(BJ)_Å": "Sb 0.000 0.000 0.000; O -1.327 -0.592 -1.300; F 1.439 0.163 -1.216; F -0.416 1.843 -0.087", "run_times": ["ωB97X-D3(BJ) relaxations of a neutral species, with its vibrations, and its single points in four functionals and with spin–orbit coupling, and its ions at that structure, its Hartree–Fock orbitals and its dipole in small fields, in PySCF (4 atoms): 542 s on 4 vCPUs (AMD EPYC).", "ωB97X-D3(BJ) single points of a neutral and its cation, with the neutral's Hartree–Fock orbitals and G0W0 levels, in PySCF (4 atoms): 46 s on 4 vCPUs (AMD EPYC)."]}